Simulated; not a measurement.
{"formula": "Sc2S3", "space_group": "Fddd", "property": "quasiparticle band gap", "method": {"name": "G₀W₀ from r²SCAN, without phonons or spin–orbit coupling", "program": "dft", "known_error": "In our tests on 44 semiconductors without heavy atoms, none an oxide, G₀W₀ from r²SCAN missed the measured band gap by 0.15 eV on average, and was more often too wide."}, "notes": ["Excitons absorb light below this gap: by some tens of meV in a covalent semiconductor, by up to several tenths of an eV in an oxide, and by 1 to 4 eV where molecular ions or separate groups, such as NO₂⁻ or VO₄³⁻, hold them.", "The DFT code gives the quasiparticle levels, and our own scripts extrapolate them in plane waves and k-points and interpolate them onto a denser mesh of k-points.", "Coordinates of k are in the reciprocal axes of the conventional cell."], "caution": "Some of these results are doubtful; see the notes after them.", "values": {"band_gap_eV": 2.5, "gap_type": "indirect, but nearly direct", "valence_top_at": "Γ", "conduction_bottom_at": "zone-boundary point k = (0, 1, 0)", "least_direct_gap_eV": 2.53, "least_direct_gap_at": "Γ", "numerical_error_eV": 0.06, "quasiparticle_weight_at_valence_top": 0.76, "quasiparticle_weight_at_conduction_bottom": 0.76, "gap_between_the_same_states_in_r²SCAN_eV": 1.38, "gap_between_the_same_states_with_bare_exchange_eV": 9.3}, "measured": ["Measured: band gap 2.8 eV.", "Measured: optical gap 2.53 eV (at an unstated temperature, by diffuse reflectance, on a powder)."], "structure": {"origin_choice": 2, "cell": {"a": 7.414, "b": 10.418, "c": 22.121}, "sites": [["Sc", "16g", 0.125, 0.125, 0.0414], ["Sc", "16g", 0.125, 0.125, 0.3775], ["S", "16e", 0.3654, 0.125, 0.125], ["S", "32h", 0.1166, 0.3702, 0.2056]], "relaxed_in": "r²SCAN", "starting_structure": "a calculated one from the Materials Project"}, "ground_state": {"method": "r²SCAN", "program": "dft", "energy_above_hull_meV_per_atom": 0, "band_gap_eV": 1.38, "magnetic_order": "none"}, "notes_on_the_results": {"notes": ["Other k-points, in another valley or along a flat band, lie so near an edge in energy that whether the gap is direct is too close to tell. Taken at face value, the conduction band is 0.03 eV higher at Γ than at the zone-boundary point k = (0, 1, 0).", "On 32 k-points, with the screening and the empty bands cut off at 100 eV, G₀W₀'s gap is an unconverged 2.45 eV. Extrapolating the mesh, from 15 and 32 points, changes that by 0.00 eV. Extrapolating the basis, by runs with harder PAW files and cutoffs of up to 260 eV on a coarser mesh, and by a remainder that is fitted to higher cutoffs in small cells, changes it by +0.05 eV. The numerical error is about ±0.06 eV, mostly from the basis."]}, "run_times": {"this_property": ["G₀W₀@r²SCAN quasiparticle energies with their ground state, 2 runs (20 atoms): 29 s (15 k-points, 1,050 bands, 100 eV screening cutoff) and 31 s (3 k-points, 2,136 bands, 165 eV screening cutoff) on 16 vCPUs (AMD EPYC).", "G₀W₀@r²SCAN quasiparticle energies with their ground state, 2 runs (20 atoms): 72 s (32 k-points, 1,050 bands, 100 eV screening cutoff) and 85 s (3 k-points, 4,146 bands, 260 eV screening cutoff) on 60 vCPUs (Intel Xeon).", "G₀W₀@r²SCAN quasiparticle energies with their ground state, 2 runs (20 atoms, 3 k-points): 25 s (1,124 bands, 105 eV screening cutoff) and 42 s (1,050 bands, 100 eV screening cutoff) on 4 vCPUs (AMD EPYC).", "r²SCAN single point with band energies (20 atoms, 24 k-points, bands at 13 k-points): 10 s on 4 vCPUs (AMD EPYC).", "Together these used 3.0 vCPU-hours."]}}